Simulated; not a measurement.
{"formula": "La5BiSe4", "space_group": "Immm", "property": "band gap", "method": {"name": "HSE06, without phonons or spin–orbit coupling", "program": "dft", "known_error": "In our tests HSE06 closed several narrow gaps, of up to 0.3 eV, and an optical one of 0.75 eV. A zero can also be false where the real crystal has a lower symmetry."}, "notes": ["The calculation keeps the crystal's symmetry, so it could miss a gap that needs orbitals or charges to order, or atoms to pair."], "structure": {"cell": {"a": 4.38, "b": 6.214, "c": 21.866}, "sites": [["La", "2a", 0, 0, 0], ["La", "4i", 0, 0, 0.1996], ["La", "4i", 0, 0, 0.3918], ["Bi", "2d", 0.5, 0, 0.5], ["Se", "4j", 0.5, 0, 0.1005], ["Se", "4j", 0.5, 0, 0.2962]], "relaxed_in": "r²SCAN+rVV10", "starting_structure": "a calculated one from the Alexandria database"}, "values": {"band_gap_eV": 0.0, "band_gap_with_spin_orbit_eV": null}, "ground_state": {"method": "r²SCAN+rVV10", "program": "dft", "energy_above_hull_meV_per_atom": 28, "band_gap_eV": 0.0, "band_gap_with_spin_orbit_eV": 0.0, "magnetic_order": "none"}, "notes_on_the_results": {"notes": ["HSE06 with spin–orbit coupling wasn't run, since so plain a metal would have no gap with it either."]}, "run_times": {"this_property": ["HSE06 single point with band energies (10 atoms, 64 k-points, bands at 10 k-points): 41 s on 16 vCPUs (AMD EPYC)."]}}